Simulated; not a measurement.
{"material": "amorphous Si₉₅Sr₅ oxynitride with 48% N", "nominal_atomic_percent": {"N": 29.34, "O": 31.79, "Si": 36.93, "Sr": 1.94}, "how_its_cells_were_made": "The learned potential PET-MAD-S 1.6 cooled 6 melts of about 102 atoms (starting temperature 3700 to 4200 K) at 81 to 92 K/ps, with its pressure corrected to DFT's, to 45% of their starting temperature, and then to 300 K in a few ps. VASP, in r²SCAN+rVV10 without spin, then relaxed each glass's atoms and volume at 0 K. Springs kept the hot anions from pairing. So fast a quench leaves more disorder than a real glass has, and the composition may really crystallise or unmix.", "cell": "Number 5 of 6. One cell's values scatter about the glass's.", "atoms_in_the_cell": {"N": 30, "O": 33, "Si": 38, "Sr": 2}, "structure": {"method": "A learned potential's quench, last relaxed in r²SCAN+rVV10 by our DFT code.", "cubic_cell_side_angstrom": 10.866, "positions_angstrom": {"N": [[3.94, 1.81, 1.68], [10.71, 5.85, 2.27], [2.04, 10.77, 0.66], [1.14, 4.59, 4.39], [8.49, 3.43, 1.62], [10.23, 4.95, 6.44], [8.6, 1.54, 10.26], [1.64, 5.73, 0.06], [5.82, 10.54, 8.12], [6.77, 8.16, 7.95], [4.32, 6.07, 0.3], [10.71, 7.2, 4.47], [6.59, 3.38, 3.62], [8.0, 3.19, 6.08], [6.76, 5.6, 1.99], [8.75, 6.1, 8.48], [1.75, 2.0, 3.41], [5.23, 3.43, 6.13], [6.26, 8.24, 2.85], [2.71, 4.33, 2.03], [6.49, 6.37, 10.0], [8.45, 0.16, 7.7], [9.36, 8.92, 8.6], [9.15, 4.55, 4.03], [4.64, 1.07, 10.34], [6.66, 2.29, 8.3], [0.9, 8.37, 10.19], [0.09, 3.47, 2.24], [10.08, 9.91, 0.29], [5.86, 3.69, 0.64]], "O": [[2.44, 2.5, 5.95], [4.51, 8.47, 9.44], [7.56, 9.95, 10.21], [3.44, 3.57, 10.46], [9.51, 2.71, 8.08], [8.29, 9.95, 4.0], [9.61, 4.23, 10.39], [10.79, 1.83, 0.58], [6.7, 5.14, 7.5], [8.09, 0.31, 1.7], [10.25, 9.62, 6.04], [5.4, 10.59, 4.06], [8.44, 1.64, 4.06], [0.14, 5.91, 9.0], [5.42, 5.69, 4.33], [0.82, 8.54, 2.09], [9.13, 8.14, 2.42], [3.02, 4.4, 7.48], [3.97, 3.37, 4.0], [2.3, 6.88, 8.4], [1.84, 8.8, 5.57], [4.64, 6.25, 8.27], [4.0, 1.88, 7.91], [3.25, 6.59, 5.96], [10.42, 0.59, 2.87], [0.12, 7.4, 7.02], [4.4, 9.87, 1.71], [10.71, 2.5, 5.62], [0.39, 0.16, 8.12], [3.9, 8.41, 4.03], [4.26, 8.84, 6.7], [7.74, 7.06, 4.31], [9.48, 7.11, 10.79]], "Si": [[3.13, 2.8, 2.76], [10.6, 7.51, 2.74], [2.99, 4.96, 0.46], [3.69, 0.24, 0.93], [6.65, 3.58, 7.12], [5.3, 1.15, 8.73], [0.92, 9.5, 0.7], [10.53, 5.43, 4.79], [6.42, 6.58, 3.38], [9.4, 2.77, 0.28], [6.89, 3.85, 2.0], [4.58, 2.59, 0.29], [5.21, 8.98, 8.01], [8.64, 10.83, 0.19], [4.97, 9.36, 3.17], [5.93, 5.47, 0.48], [7.89, 8.45, 3.41], [1.18, 4.73, 2.63], [0.3, 8.32, 5.7], [7.69, 9.59, 8.58], [1.28, 2.91, 4.87], [3.34, 8.18, 5.52], [8.84, 0.38, 3.13], [0.44, 1.82, 2.23], [10.03, 10.2, 7.6], [8.1, 3.23, 4.39], [3.27, 6.01, 7.46], [5.29, 4.06, 4.52], [4.83, 6.91, 9.77], [10.05, 8.56, 10.09], [9.67, 3.33, 6.59], [9.58, 5.76, 9.92], [8.31, 1.65, 8.57], [7.11, 6.47, 8.4], [1.43, 6.82, 9.76], [3.68, 3.06, 6.82], [9.64, 4.46, 2.4], [10.16, 6.18, 7.56]], "Sr": [[6.68, 0.51, 5.72], [1.66, 1.45, 9.47]]}}, "density": {"method": "The volume that VASP's r²SCAN+rVV10 gave after the learned potential's quench.", "known_error": "It was 4% from the measured density (root mean square) in 45 oxide glasses and dense films.", "g_per_cm3": 2.84}, "thermal_conductivity": {"method": "Calculated by the harmonic theory of Allen and Feldman, in r²SCAN+rVV10 without spin, by our plane-wave PAW DFT code. That relaxed the cell's atoms again at its volume, to 0.003 eV/Å, and found its force constants by perturbation theory, at 500 eV and Γ. They were interpolated to 4×4×4 wavevectors, with the long-ranged forces of the Born charges. A mode's diffusivity sums its couplings to the others by the heat flux, and we gave that sum's delta function a Gaussian's standard deviation of 1.6 meV, which is four spacings of the lower half of the modes. The modes have Bose–Einstein statistics, and the structure is frozen at every temperature. Anharmonicity, the long free paths of sound waves, any electrons' heat and a film's interfaces are left out.", "known_error": "It usually reads low, and it failed its check on films. For about 55 bulk oxide glasses at room temperature, it gave a median 0.8 of the measured value, and 0.65 to 1.1 for eight in ten. About a quarter of those were measured as diffusivities, which we multiplied by our own heat capacities. For 19 oxide and nitride films the median was 0.8 too, but that range was 0.5 to 1.6, and it predicted the changes between one laboratory's films no better than assuming none. In–Zn and In–Ga–Zn oxides read 0.45 to 0.75, and no oxide of Hf or Zr could be checked. Other temperatures are nearly unchecked, and the cold values can be much lower still, as Si₃N₄'s was at 100 K.", "at_300_k_w_per_m_k": 1.04, "along_x_y_and_z_at_300_k_w_per_m_k": [1.07, 1.06, 0.998], "by_temperature_w_per_m_k": {"100 K": 0.412, "150 K": 0.639, "200 K": 0.812, "250 K": 0.943, "300 K": 1.04, "400 K": 1.18, "500 K": 1.27, "600 K": 1.33}}, "dielectric_response": {"method": "Perturbation theory in r²SCAN+rVV10 by our DFT code, on a shifted 2×2×2 mesh, with the ions' part from the harmonic modes at Γ. One soft mode can dominate that part in a cell.", "known_error": "These weren't themselves checked against measurements. In 356 oxide cells both constants were a median 2% above those of a method in VASP, whose static constant erred by about 25% against measured oxides. That one was 1.6 to 1.8 times too high for five of nine films with much La or Zr, and only 0.4 to 0.6 of the four highest measured constants, those of Nb₂O₅, SrTa₂O₆, LaLuO₃ and a bismuth borate.", "electronic_dielectric_constant": 3.07, "static_dielectric_constant": 6.81, "mean_born_charges_e": {"N": -2.2, "O": -1.84, "Si": 3.2, "Sr": 2.52}}, "run_times": ["r²SCAN+rVV10 relaxation, perturbation theory with a field and Allen–Feldman sums in our DFT code (103 atoms): 371 s on 16 vCPUs (AMD EPYC)."]}